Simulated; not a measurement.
{"formula": "Na2ZnGaF8", "space_group": "Cmmm", "property": "refractive index and optical absorption", "method": {"name": "r²SCAN by independent particles, moved to HSE06's gap, without excitons, local fields, phonons or spin–orbit coupling", "program": "dft", "known_error": "We have no test on magnets, and in our tests on 54 other crystals with direct gaps over 1.2 eV, it missed the refractive index measured below the gap by 3% on average."}, "notes": ["The onsets share the error of HSE06's gap. We have no test on such magnets, and in our tests on 44 magnetic insulators of 3d metals HSE06 missed the measured gap by 0.7 eV on average.", "The remaining notes are on the crystal's structure and ground state.", "By the formula's charges, its anions' p bands have holes, which r²SCAN tends to spread too far. A real crystal would probably trap those, on single anions or between two, and so have a wider gap.", "r²SCAN can choose the wrong magnetic order, or give one to a crystal that really has none."], "caution": "Some of these results are doubtful; see the notes after them.", "structure": {"cell": {"a": 6.817, "b": 7.102, "c": 6.185}, "sites": [["Na", "4k", 0, 0, 0.2552], ["Zn", "2b", 0.5, 0, 0], ["Ga", "2c", 0.5, 0, 0.5], ["F", "4g", 0.2335, 0, 0], ["F", "4h", 0.2324, 0, 0.5], ["F", "8n", 0, 0.3229, 0.2575]], "relaxed_in": "r²SCAN", "starting_structure": "a calculated one from the Alexandria database"}, "values": {"refractive_index_at_long_wavelengths": 1.66, "electronic_permittivity": 2.75, "refractive_index_at_589_nm": 1.83, "refractive_index_at_589_nm_by_polarisation": {"along a": 2.04, "along b": 1.49, "along c": 1.94}, "birefringence_at_long_wavelengths": 0.197, "birefringence_at_589_nm": 0.559, "abbe_number": null, "onset_of_direct_absorption_at_1_per_μm_eV": 1.72, "onset_above_band_gap_eV": 0.01, "onset_of_direct_absorption_at_10_per_μm_eV": 1.82, "direct_absorption_at_589_nm_per_μm": 5.0, "efficiency_of_an_ideal_solar_cell_0.5_μm_thick_by_direct_absorption_percent": 28.2}, "ground_state": {"method": "r²SCAN", "program": "dft", "energy_above_hull_meV_per_atom": 50, "magnetic_order": "antiferromagnetic"}, "notes_on_the_results": {"notes": ["Every transition is moved up by 1.23 eV, which makes the least direct gap 1.72 eV, as in HSE06. That is also its band gap, to within 0.02 eV.", "The transition across r²SCAN's least direct gap is forbidden or nearly so: its Kane energy 2|p|²/m is under 0.01 eV. No transition at that point up to 3.0 eV higher has a mean Kane energy of 1 eV. But absorption is strong just above that gap, so the transition across the least direct gap doesn't describe the edge.", "The polarisations' onsets lie close together: their spread, from where one reaches 1 per μm to where all do, is 0.02 eV.", "Up to 9 eV, the mean ε₂, smoothed by 0.1 eV, has peaks of 1.7 at 1.9 eV, 1.8 at 2.4 eV, 0.70 at 3.4 eV and 5.0 at 3.9 eV.", "Light of 589 nm lies above the direct gap, so the index there is the real part of a complex one, which we haven't tested and which can change fast with the wavelength. The mean index doesn't rise from 656 nm to 486, where it is 1.78 and 1.40, so it has no Abbe number.", "Sunlight (AM1.5G) offers 22.2 mA/cm² above the band gap of 1.71 eV, of which a film 500 nm thick on a mirror, with no reflection at its front, absorbs 21.7. With only the radiative loss of a perfect absorber with that gap, a film's efficiency would be 28.2%. That is as uncertain as the absorption near the edge.", "The shift exceeds the gap that it corrects, so the strength of the absorption near the edge is uncertain. Where that absorption is strong, the index is uncertain too, even at long wavelengths. In a magnet one shift for all transitions is crude, and those within an ion's own shell, which colour many such crystals, are missing.", "The order of its spins splits polarisations that the given structure makes alike, so the spread of the onsets is unsure, and the birefringence may owe something to that order."]}, "run_times": {"this_property": ["HSE06 single point with band energies (24 atoms, 30 k-points, bands at 7 k-points, spin-polarised): 79 s on 16 vCPUs (Intel Xeon).", "r²SCAN single point with independent-particle optics (24 atoms, 128 k-points, 166 bands, k·p interpolation between the k-points, spin-polarised): 98 s on 16 vCPUs (Intel Xeon).", "r²SCAN single point with independent-particle optics (24 atoms, 128 k-points, 1 k-point for the optics, 28 empty bands, spin-polarised): 40 s on 16 vCPUs (Intel Xeon).", "Together these used 58 vCPU-minutes."]}}